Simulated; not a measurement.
{"formula": "BaCoTeO6", "space_group": "C2", "property": "dielectric response", "method": {"name": "r²SCAN+U (U = 2.3 eV on Co) finite displacements for the vibrations and the Born charges, by forces and Berry phases, and HSE06 perturbation theory for the electronic permittivity, at 0 K, in its magnetic order", "program": "dft", "known_error": "In our tests of this method on magnetic insulators in which HSE06 gave a value, most of them with a U, the electronic permittivity was typically 5% from the measured one (12 crystals, whose mean errors reached 10%), and the static one typically 7% (15, many measured at room temperature, whose mean errors reached 21%)."}, "notes": ["Perturbation theory here doesn't take r²SCAN with spin, so the electronic permittivity is HSE06's, on the same structure.", "The indices and the reflectance, at normal incidence, hold well below the gap and above the vibrations, and the polarisability is by Clausius and Mossotti's relation. A single permittivity is a mean over directions, and the single index and the reflectance follow from the mean electronic permittivity. The principal indices are listed lowest first, and the birefringence is their spread.", "Tensors have x along a and y in the plane of a and b, and a Born tensor is that of the atom at its site's listed position, with a row for each direction of the field. An element's sites are numbered in the structure's order.", "The listed frequencies are harmonic, at Γ and transverse, with each degenerate set given once. Stability away from Γ wasn't calculated.", "The static permittivity is for a cell that keeps its shape, so it leaves out any part from a piezoelectric strain.", "The values leave out spin–orbit coupling.", "The remaining notes are on the crystal's structure and ground state.", "The crystal's structure is within 0.1 Å of space group P312.", "In our tests on oxides, the gap in r²SCAN with a U missed measured ones by 0.5 eV on average, and was about as often too wide as too narrow.", "r²SCAN+U can choose the wrong magnetic order, or give one to a crystal that really has none.", "With a U, an order of the d orbitals can distort a crystal far more than it really does."], "caution": "The crystal's structure or ground state is in some doubt; see the notes after the results.", "values": {"static_permittivity": 11.6, "electronic_permittivity": 4.13, "ionic_permittivity": 7.42, "refractive_index": 2.03, "principal_refractive_indices": [1.793, 2.14, 2.144], "birefringence": 0.351, "reflectance_below_the_gap": 0.116, "electronic_polarisability_Å3_per_formula_unit": 15.8, "static_permittivity_tensor": [[14.9, 0, 0.27], [0, 11.8, 0], [0.27, 0, 7.9]], "electronic_permittivity_tensor": [[4.59, 0, 0.07], [0, 4.58, 0], [0.07, 0, 3.22]], "born_charges_e": [{"site": "Ba", "mean": 3.01, "tensor": [[2.52, 0, 0.12], [0, 2.54, 0], [0, 0, 3.98]]}, {"site": "Co", "mean": 2.77, "tensor": [[3.73, 0, 0.34], [0, 3.1, 0], [0.17, 0, 1.49]]}, {"site": "Te", "mean": 4.83, "tensor": [[6.33, 0, -0.34], [0, 6.11, 0], [0.14, 0, 2.04]]}, {"site": "O1", "mean": -1.74, "tensor": [[-1.51, 0.53, -0.46], [0.07, -2.46, 0.33], [-0.49, 0.17, -1.23]]}, {"site": "O2", "mean": -1.82, "tensor": [[-2.2, -0.49, -0.16], [-0.96, -2.01, -0.65], [0.01, -0.54, -1.25]]}, {"site": "O3", "mean": -1.75, "tensor": [[-2.58, 0.54, 0.56], [0.12, -1.4, 0.19], [0.33, 0.34, -1.27]]}], "infrared_active_frequencies_cm-1": [92, 92, 123, 174, 215, 225, 279, 297, 317, 324, 350, 371, 429, 434, 508, 519, 576, 577, 598, 611, 652, 689, 696, 703], "permittivity_that_each_adds": [1.05, 0.74, 1.26, 1.1, 0.03, 0.08, 0.12, 0.0, 0.55, 0.24, 0.0, 0.0, 0.66, 0.71, 0.33, 0.17, 0.02, 0.12, 0.01, 0.01, 0.19, 0.02, 0.01, 0.02], "other_optical_frequencies_cm-1": [], "highest_polar_longitudinal_frequency_cm-1": 720}, "structure": {"cell": {"a": 5.086, "b": 8.734, "c": 5.837, "beta": 90.56}, "sites": [["Ba", "2a", 0, 0, 0], ["Co", "2b", 0, 0.6698, 0.5], ["Te", "2b", 0, 0.3325, 0.5], ["O", "4c", 0.1124, 0.5029, 0.6855], ["O", "4c", 0.1875, 0.8032, 0.685], ["O", "4c", 0.1967, 0.1903, 0.6862]], "relaxed_in": "r²SCAN+U (U = 2.3 eV on Co)", "starting_structure": "a calculated one from the Alexandria database"}, "ground_state": {"method": "r²SCAN+U", "program": "dft", "energy_above_hull_meV_per_atom": 3, "magnetic_order": "antiferromagnetic"}, "notes_on_the_results": {"notes": ["Of the 7.42 that the ions add to the mean permittivity, 1.26 comes from the vibration at 123 cm⁻¹ (kinetic energy 59% Ba and 27% O), 1.10 from that at 174 cm⁻¹ (97% O) and 1.05 from that at 92 cm⁻¹ (67% Ba, 15% Te and 12% O). The polar vibrations' mean frequency, weighted by what each adds and taken over inverse squares, is 146 cm⁻¹.", "The lowest optical vibration's kinetic energy is 67% Ba, 15% Te and 12% O, and the highest one's 96% O.", "For comparison, the crystal was relaxed again and calculated wholly in PBEsol, with a U of 3.32 eV on Co. Its volume there is 1.0% smaller. Its gap on the k-mesh is then 1.28 eV. That gives a mean electronic permittivity of 5.03 and a static one of 13.8, with the lowest vibration at 91 cm⁻¹. That relaxation, and any run in PBEsol with phonons or Berry phases, count in this record's times, but not in its values.", "The remaining notes are on the crystal's structure and ground state.", "The crystal's relaxation began in space group P312 with 9 atoms in the primitive cell, and didn't keep that symmetry."]}, "run_times": {"this_property": ["r²SCAN+U finite-difference Γ-point phonons with their ground state (18 atoms, 72 k-points, spin-polarised): 26 min on 16 vCPUs (Intel Xeon).", "r²SCAN+U single point with Berry-phase polarisation, 28 runs (18 atoms, 96 k-points, spin-polarised): 20 to 77 s each on 16 vCPUs (Intel Xeon), summing to 20 min.", "HSE06 single point (18 atoms, 24 k-points, spin-polarised): 5.2 min on 16 vCPUs (Intel Xeon).", "HSE06 DFPT permittivity and Born charges with their ground state (18 atoms, 24 k-points, further k-points of its own for the field's response, spin-polarised): 6.0 min on 32 vCPUs (Intel Xeon).", "PBEsol+U single point, 4 runs (18 atoms, spin-polarised): from 16 s (24 k-points, light settings) to 19 s (36 k-points) on 4 vCPUs (AMD EPYC), summing to 68 s.", "PBEsol+U single point (18 atoms, 144 k-points, spin-polarised): 16 s on 16 vCPUs (AMD EPYC).", "PBEsol+U search for the lowest filling of the orbitals, 2 runs (18 atoms, 12 k-points, spin-polarised, light settings): 11 to 53 s each on 4 vCPUs (AMD EPYC).", "PBEsol+U relaxation (18 atoms, 36 k-points, spin-polarised, 9 steps): 25 s on 16 vCPUs (Intel Xeon).", "PBEsol+U single point with band energies, 2 runs (18 atoms, 144 k-points, spin-polarised): 16 s (bands at 5 k-points) and 31 s (bands at 86 k-points) on 16 vCPUs (AMD EPYC).", "PBEsol+U DFPT Γ-point phonons, permittivity and Born charges with their ground state (18 atoms, 96 k-points, further k-points of its own for the field's response, spin-polarised): 3.2 min on 16 vCPUs (Intel Xeon).", "Together these used 18 vCPU-hours."]}}